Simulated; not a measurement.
{"formula": "CuCrS2", "space_group": "R3m", "property": "electronic permittivity and Born charges", "method": {"name": "HSE06 perturbation theory, with the ions held, on the structure from r²SCAN, in its magnetic order", "program": "dft", "known_error": "In our tests of HSE06 on 15 magnetic insulators, beside four in which it gave no value or didn't finish, the electronic permittivity was typically 6% from the measured one, and no crystal's mean error was much over 10%, except in two compounds of Eu, whose values were 20 and 51% too high."}, "notes": ["The indices and the reflectance, at normal incidence, hold well below the gap and above the vibrations, and the polarisability is by Clausius and Mossotti's relation. A single permittivity is a mean over directions, and the single index and the reflectance follow from the mean electronic permittivity. The principal indices are listed lowest first, and the birefringence is their spread.", "Tensors have x along a and y in the plane of a and b, and a Born tensor is that of the atom at its site's listed position, with a row for each direction of the field. An element's sites are numbered in the structure's order.", "The structure's stability wasn't tested in HSE06.", "The remaining notes are on the crystal's structure and ground state.", "r²SCAN can choose the wrong magnetic order, or give one to a crystal that really has none."], "caution": "Some of these results are doubtful; see the notes after them.", "values": {"electronic_permittivity": 9.16, "refractive_index": 3.03, "principal_refractive_indices": [2.998, 3.042, 3.042], "birefringence": 0.044, "reflectance_below_the_gap": 0.253, "electronic_polarisability_Å3_per_formula_unit": 11.4, "electronic_permittivity_tensor": [[9.25, 0, 0], [0, 9.25, 0], [0, 0, 8.99]], "born_charges_e": [{"site": "Cu", "mean": 0.75, "tensor": [[0.82, 0, 0], [0, 0.82, 0], [0, 0, 0.63]]}, {"site": "Cr", "mean": 2.44, "tensor": [[2.9, 0, 0], [0, 2.9, 0], [0, 0, 1.54]]}, {"site": "S1", "mean": -1.98, "tensor": [[-2.18, 0, 0], [0, -2.18, 0], [0, 0, -1.58]]}, {"site": "S2", "mean": -1.22, "tensor": [[-1.53, 0, 0], [0, -1.53, 0], [0, 0, -0.59]]}]}, "structure": {"cell": {"a": 3.512, "c": 18.345}, "sites": [["Cu", "3a", 0, 0, 0], ["Cr", "3a", 0, 0, 0.1466], ["S", "3a", 0, 0, 0.4007], ["S", "3a", 0, 0, 0.8807]], "relaxed_in": "r²SCAN", "starting_structure": "a measured one from the Crystallography Open Database"}, "ground_state": {"method": "r²SCAN", "program": "dft", "energy_above_hull_meV_per_atom": 10, "magnetic_order": "antiferromagnetic"}, "notes_on_the_results": {"notes": ["Where the gap without exact exchange is narrow or closed, as it is here, HSE06's electronic permittivity can be far off.", "The remaining notes are on the crystal's structure and ground state.", "Learned potentials relaxed some other structures of this formula and put them higher, and DFT didn't calculate them, so one may still be lower.", "Without a U, the gap in r²SCAN of a compound with moments on an open d shell can be several times too narrow."]}, "run_times": {"this_property": ["HSE06 single point (8 atoms, 100 k-points, spin-polarised): 25 s on 16 vCPUs (AMD EPYC).", "HSE06 DFPT permittivity and Born charges with their ground state, 2 runs (8 atoms, spin-polarised): 28 min (100 k-points) and 68 min (256 k-points) on 32 vCPUs (AMD EPYC).", "PBEsol+U single point, 13 runs (8 atoms, spin-polarised): from 6 s (49 k-points, light settings) to 16 s (289 k-points) on 4 vCPUs, summing to 2.3 min.", "PBEsol+U search for the lowest filling of the orbitals, 2 runs (8 atoms, 16 k-points, spin-polarised, light settings): 3 to 4 s each on 4 vCPUs.", "PBEsol+U single point with band energies, 3 runs (8 atoms, 289 k-points, spin-polarised): from 15 s (bands at 11 k-points) to 33 s (bands at 112 k-points) on 4 vCPUs (Intel Xeon), summing to 65 s.", "Together these used 52 vCPU-hours."]}}